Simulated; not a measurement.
{"formula": "Cu2GeS3", "space_group": "Cc", "property": "relaxed structure and ground state", "method": {"name": "r²SCAN", "program": "dft", "in_general": "The crystal is relaxed with density functional theory in a plane-wave PAW code, using r²SCAN, a meta-GGA functional, with spin. DFT starts from a learned potential's guess (PET-MAD or PET-OMat) where that lies near the starting structure, and from the starting structure too where the guess goes far. A few collinear magnetic orders are tried wherever a moment survives, and the relaxation keeps the starting symmetry unless such an order lowers it. All this is at 0 K, for perfectly ordered crystals, without zero-point energy, spin–orbit coupling, a Hubbard U or long-range dispersion forces."}, "values": {"volume_Å3_per_atom": 18.28, "density_g_per_cm3": 4.48, "formation_energy_eV_per_atom": -0.41, "cohesive_energy_eV_per_atom": 3.83, "band_gap_eV": 0.43, "least_direct_gap_eV": 0.43, "magnetic_order": "none"}, "structure": {"cell": {"a": 6.423, "b": 11.211, "c": 6.443, "beta": 109.05}, "sites": [["Cu", "4a", 0, 0.0848, 0], ["Cu", "4a", 0.0043, 0.2521, 0.4993], ["Ge", "4a", 0.02, 0.4126, 0.0186], ["S", "4a", 0.3796, 0.0824, 0.1328], ["S", "4a", 0.3807, 0.2471, 0.6259], ["S", "4a", 0.384, 0.4155, 0.1243]], "relaxed_in": "r²SCAN", "starting_structure": "a calculated one from the Materials Project", "before_relaxation": {"space_group": "Cc", "cell": {"a": 6.418, "b": 11.203, "c": 6.44, "beta": 109.07}, "sites": [["Cu", "4a", 0, 0.085, 0], ["Cu", "4a", 0.0053, 0.2519, 0.5002], ["Ge", "4a", 0.0206, 0.4126, 0.0192], ["S", "4a", 0.3801, 0.0823, 0.1335], ["S", "4a", 0.3818, 0.2471, 0.6272], ["S", "4a", 0.3846, 0.4156, 0.1247]]}}, "notes_on_the_results": {"notes": ["Relaxed Cu₂GeS₃: space group Cc, 12 atoms in the primitive cell, 18.28 Å³ per atom, 4.48 g/cm³", "Neighbours: Cu1 has 4 S (2 at 2.28, 1 at 2.29 and 1 at 2.31 Å) [CuS₄ tetrahedron]. Cu2 has 4 S at 2.27 to 2.30 Å [CuS₄ tetrahedron]. Ge has 4 S (2 at 2.21, 1 at 2.33 and 1 at 2.35 Å) [GeS₄ tetrahedron, angles 105 to 114°]. S1 has 2 Cu at 2.30 and 2.31 Å and 2 Ge at 2.33 and 2.35 Å. S2 has 1 Ge at 2.21 Å and 3 Cu (1 at 2.27, 1 at 2.28 and 1 at 2.29 Å). S3 has 1 Ge at 2.21 Å and 3 Cu (2 at 2.28 and 1 at 2.29 Å). The shortest Cu–Ge distance is 3.59 Å, Cu–Cu 3.67 Å and Ge–Ge 3.77 Å.", "Formation energy: −0.410 eV per atom, from fcc Cu (space group Fm-3m), Ge (space group Fd-3m) and orthorhombic S₈ (space group Fddd).", "Magnetism: no moments survive from a start with parallel spins.", "Band gap (r²SCAN): 0.43 eV, direct, at Γ."]}, "run_times": {"this_calculation": ["r²SCAN single point, 3 runs (12 atoms): from 10 s (36 k-points, spin-polarised) to 53 s (192 k-points) on 4 vCPUs, summing to 1.8 min.", "r²SCAN relaxation (12 atoms, 100 k-points, 4 steps): 6 s on 16 vCPUs (AMD EPYC).", "r²SCAN single point with band energies (12 atoms, 108 k-points, bands at 193 k-points): 65 s on 16 vCPUs (Intel Xeon).", "r²SCAN single point with band energies (12 atoms, 108 k-points, bands at 20 k-points): 44 s on 4 vCPUs (Intel Xeon).", "Together these used 29 vCPU-minutes."]}}